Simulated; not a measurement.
{"material": "FeAl₆ with Ag on 2 of 4 Fe sites", "family": "alloyed compounds of solder joints and wire bonds", "design": {"compound": "FeAl6", "pad_additive": "Ag", "pad_percent": 40, "solder_additive": "none", "solder_percent": 20}, "formula": "FeAgAl12", "started_from": "a structure of the plain compound from a list of calculated crystals, which a learned potential may have relaxed", "space_group_of_that_start": "Cmcm", "method": "r²SCAN, at 0 K, with the cell and atoms relaxed and without spin–orbit coupling", "check_against_measurements": {"summary": "For plain compounds the change of volume passed its check against diffraction, where differences between two missed by 1.6 percentage points (root mean square, 106 crystals), or 2.1 for those of Fe and Co (19). So did an additive's effect on it in alloys without Fe or Co, missing by 0.8 in 10 series. The heat was compared with calorimetry on 52 crystals, and on 11 additions, whose effects it missed by 3.7 kJ for each mole of atoms, against a bar of 2.5, and the energy above rivals is unchecked.", "properties": {"change of volume": {"bar": "missed, with an error in an additive's effect of 1.01 percentage points in alloys with Fe or Co, the only ones that missed, against a bar of 1 and 1.7 for predicting no change", "least_change_taken_as_resolved": "2.2 percentage points"}, "heat of reaction": {"bar": "missed, with an error in a change of 11 kJ for each mole of atoms, against a bar of 8 and 27 for predicting no change", "least_change_taken_as_resolved": "11.1 kJ/mol of atoms"}}}, "warnings": "The compound is in the lowest of the ordered structures that were tried, which isn't always the one that is known, and it may form only when hot or under pressure. Most measured compounds of Cu, Ni, Fe and Co give out more heat than is calculated, so a positive heat needn't mean that one doesn't form. The rivals are the elements and a list of binary compounds, calculated in the same way, with no solid solutions or ternary compounds. Phonons aren't tested.", "volume_change_on_forming_from_the_solid_elements_percent": 0.24, "heat_of_formation_kJ_per_mole_of_atoms": 2.18, "energy_above_its_rivals_kJ_per_mole_of_atoms": 8.73, "rivals_lowest_mixture_by_shares_of_the_atoms": {"Al": 0.357, "AgAl": 0.143, "FeAl6": 0.5}, "largest_move_of_an_atom_on_relaxing_angstrom": 0.32, "largest_strain_of_the_cells_shape_percent": 0.7, "passes_the_test_of_stability": false, "test_of_stability": "On relaxing, no atom moves by over 0.6 Å and the cell's shape strains by at most 12%. The crystal also lies at most 5 kJ for each mole of atoms above its rivals, or, if the compound without additives already lies above its own rivals, at most 5 kJ more than that.", "volume_cubic_angstrom_per_atom": 15.752, "density_g_per_cm3": 3.671, "structure_before_relaxing": {"cell_angstrom": [[9.492, -3.7869, 0.0], [9.492, 3.7869, 0.0], [-2.2596, 0.0, 6.1474]], "symbols": ["Al", "Al", "Al", "Al", "Al", "Al", "Al", "Al", "Al", "Al", "Al", "Al", "Ag", "Ag", "Al", "Al", "Al", "Al", "Al", "Al", "Al", "Al", "Al", "Al", "Al", "Al", "Fe", "Fe"], "fractional_positions": [[0.82483, 0.17517, 0.5], [0.20008, 0.20008, 0.05725], [0.07483, 0.42517, 0.75], [0.79992, 0.79992, 0.94275], [0.0561, 0.6939, 0.66256], [0.42517, 0.07483, 0.75], [0.04992, 0.04992, 0.90709], [0.9439, 0.3061, 0.33744], [0.3061, 0.9439, 0.33744], [0.6939, 0.0561, 0.66256], [0.95008, 0.95008, 0.09291], [0.17517, 0.82483, 0.5], [0.125, 0.125, 0.66895], [0.875, 0.875, 0.33105], [0.32483, 0.67517, 0.0], [0.70008, 0.70008, 0.55725], [0.57483, 0.92517, 0.25], [0.29992, 0.29992, 0.44275], [0.5561, 0.1939, 0.16256], [0.92517, 0.57483, 0.25], [0.54992, 0.54992, 0.40709], [0.4439, 0.8061, 0.83744], [0.8061, 0.4439, 0.83744], [0.1939, 0.5561, 0.16256], [0.45008, 0.45008, 0.59291], [0.67517, 0.32483, 0.0], [0.625, 0.625, 0.16895], [0.375, 0.375, 0.83105]]}, "structure_after_relaxing": {"cell_angstrom": [[9.5015, -3.7741, 0.057], [9.5015, 3.7741, 0.057], [-2.2241, -0.0, 6.1363]], "symbols": ["Al", "Al", "Al", "Al", "Al", "Al", "Al", "Al", "Al", "Al", "Al", "Al", "Ag", "Ag", "Al", "Al", "Al", "Al", "Al", "Al", "Al", "Al", "Al", "Al", "Al", "Al", "Fe", "Fe"], "fractional_positions": [[0.80397, 0.19603, 0.5], [0.19688, 0.19688, 0.05319], [0.07, 0.43934, 0.77236], [0.80312, 0.80312, 0.94681], [0.06667, 0.68909, 0.71327], [0.43934, 0.07, 0.77236], [0.04392, 0.04392, 0.88863], [0.93333, 0.31091, 0.28673], [0.31091, 0.93333, 0.28673], [0.68909, 0.06667, 0.71327], [0.95608, 0.95608, 0.11137], [0.19603, 0.80397, 0.5], [0.12563, 0.12563, 0.62058], [0.87437, 0.87437, 0.37942], [0.32752, 0.67248, 0.0], [0.70327, 0.70327, 0.55125], [0.56066, 0.93, 0.22764], [0.29673, 0.29673, 0.44875], [0.55216, 0.20003, 0.16046], [0.93, 0.56066, 0.22764], [0.55664, 0.55664, 0.41942], [0.44784, 0.79997, 0.83954], [0.79997, 0.44784, 0.83954], [0.20003, 0.55216, 0.16046], [0.44336, 0.44336, 0.58058], [0.67248, 0.32752, 0.0], [0.62492, 0.62492, 0.16416], [0.37508, 0.37508, 0.83584]]}, "additives_sites": "One ordered arrangement, the lowest that the learned potential PET-MAD found on relaxing candidates. It also gave the starting volume.", "unused_percentage": "Where the design's additive is \"none\", nothing is added, and the percentage beside it has no effect.", "run_times": ["search of arrangements with the learned potential PET-MAD (28 atoms): 54 s on 16 vCPUs (AMD EPYC).", "r²SCAN relaxation of the cell (28 atoms): 1,065 s on 16 vCPUs (Intel Xeon).", "r²SCAN relaxation of the cell (28 atoms): 530 s on 60 vCPUs (Intel Xeon).", "r²SCAN bands in the DFT code (28 atoms): 57 s on 16 vCPUs (Intel Xeon)."]}